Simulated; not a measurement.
{"formula": "Ti5Si2As", "space_group": "I4/mcm", "property": "Bader charges", "method": {"name": "r²SCAN, with Bader's analysis of the density", "program": "our DFT code", "known_error": "In our tests on over 100 crystals, our DFT code's and VASP's mean charges of an element differed by 0.01 e in the median, and by about 0.3 e at most, in perchlorates, where our DFT code's match a calculation with all the electrons."}, "notes": ["Sites are numbered by element in the order of the structure's list, and are given only where an element's atoms differ by 0.05 e or more.", "A Bader charge is not an oxidation state: in a salt it's usually smaller, and in an alloy it also counts how the atoms share the space.", "Our own script averages the atoms' charges, and gives any maximum of the density on a bond between two like atoms of a non-metal or metalloid to those atoms.", "Electrons between the atoms, as in an electride, count as an atom's unless the density has a maximum there."], "structure": {"cell": {"a": 6.501, "c": 11.642}, "sites": [["Ti", "4c", 0, 0, 0], ["Ti", "16l", 0.164, 0.664, 0.1495], ["Si", "8h", 0.3683, 0.8683, 0], ["As", "4a", 0, 0, 0.25]], "relaxed_in": "r²SCAN", "starting_structure": "a calculated one from the Alexandria database"}, "values": {"mean_charges_e": {"Ti": 1.05, "Si": -1.7, "As": -1.85}, "charges_of_unlike_sites_e": {"Ti1": 1.11, "Ti2": 1.03}, "mean_basin_volumes_Å3": {"Ti": 11.8, "Si": 20.0, "As": 23.8}}, "ground_state": {"method": "r²SCAN", "program": "our DFT code", "energy_above_hull_meV_per_atom": 15, "magnetic_order": "none"}, "run_times": {"this_property": ["Our DFT code, r²SCAN single point with Bader charges (16 atoms, 432 k-points): 73 s on 4 vCPUs (Intel Xeon)."]}}